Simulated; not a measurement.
{"formula": "V3S4", "space_group": "C2/m", "property": "pair of antisites", "of": {"defect": "S and V on each other's sites", "ends_as": "another defect, in which an exchanged atom lies far from the site that it was given", "charge": 0}, "method": {"name": "r²SCAN supercell, relaxed in a fixed cell", "program": "dft", "known_error": "It wasn't checked against measurement; in seven tests a larger cell changed it by up to 0.34 eV, and may change it by more where the two atoms aren't neighbours or leave their sites."}, "notes": ["Two nearby atoms of unlike elements, from among S and V, were exchanged in an antiferromagnetic supercell of 70 atoms that repeats every 10.6 Å, and all atoms were relaxed in the fixed cell.", "An element's sites are numbered in the order in which the structure lists them.", "The remaining notes are on the crystal's structure and ground state.", "r²SCAN can give a metal moments that are too large, or that the real one lacks, and can choose the wrong order.", "r²SCAN's large moments on V made several metals' volumes over 5% too large in our tests."], "caution": "Some of these results are doubtful; see the notes after them.", "structure": {"cell": {"a": 12.697, "b": 3.401, "c": 6.013, "beta": 116.42}, "sites": [["V", "2a", 0, 0, 0], ["V", "4i", 0.2596, 0, 0.2921], ["S", "4i", 0.1165, 0, 0.4458], ["S", "4i", 0.3645, 0, 0.0232]], "relaxed_in": "r²SCAN", "starting_structure": "a measured one from the Crystallography Open Database"}, "values": {"energy_to_exchange_two_nearby_atoms_eV": 6.86}, "ground_state": {"method": "r²SCAN", "program": "dft", "energy_above_hull_meV_per_atom": 0, "magnetic_order": "antiferromagnetic"}, "notes_on_the_results": {"notes": ["The cheapest pair that stays exchanged is S1–V2 (4.55 Å), whose exchange takes 6.86 eV.", "The exchanged V ends 2.4 Å from the site that it was given, so the energy is that of what the swap turns into, and not of a plain pair of antisites. The distances that shorten by 0.4 Å or more, to under 3.6 Å, are 2 S–V from 3.12 to 2.33 Å, 1 S–V from 3.30 to 2.37 Å, 1 S–V from 4.75 to 2.39 Å, 1 S–V from 3.40 to 2.47 Å, 2 S–V from 3.53 to 2.52 Å, 1 V–V from 4.20 to 3.45 Å and 6 more, which may include new bonds. Besides, 2 S and 1 V move by 0.7 to 2.4 Å.", "The exchanged atoms' moments: V −2.0 μB, against −1.7 on its own site. Each is counted in a sphere whose size follows the atom's shortest bond, so part of a change can come from that. It has a net moment of 1.10 μB.", "A learned potential (PET-OMat) finds that S1–V2 (4.55 Å) goes back, so DFT started that pair from the undistorted crystal. Also relaxed: S2–V1 (4.57 Å), 0.23 eV higher. S1–V2 (2.35 Å), S1–V2 (2.38 Å), S1–V2 (2.40 Å), S1–V1 (2.42 Å), S2–V1 (2.47 Å) and S2–V2 (2.51 Å) don't count, since on relaxing one of the two atoms goes back to its own site. Further pairs were relaxed only with that potential, which puts S1–V1 (4.20 Å), S1–V1 (4.12 Å), S1–V1 (4.22 Å) and 7 more higher, though it can misrank them. The relaxation kept any symmetry that the pair has, which may be all that stops its atoms from going back.", "The remaining notes are on the crystal's structure and ground state.", "Its volume ends 6% larger than in the measured structure from which it began, which is beyond the usual error.", "In its magnetic order, a distortion strains the crystal by up to 1.0% and shifts atoms by up to 0.02 Å, which is averaged out in the structure that is given.", "The ground state's bands, in r²SCAN, touch or overlap only slightly, and that functional can close a real gap."]}, "run_times": {"this_property": ["The learned potential PET-OMat, relaxations of a supercell with an antisite pair, 2 runs (70 atoms): 65 s (6 defect positions) and 73 s (12 defect positions) on 16 vCPUs.", "r²SCAN relaxation in a fixed cell, with its SCF unconverged, 6 runs (70 atoms, 18 k-points, spin-polarised): from 21 min (1 step) to 1.9 h (11 steps) on 16 vCPUs, summing to 5.3 h.", "r²SCAN relaxation in a fixed cell, 6 runs (70 atoms, 18 k-points, spin-polarised): from 2.0 h (17 steps) to 4.5 h (23 steps) on 32 vCPUs (AMD EPYC), summing to 19 h.", "r²SCAN relaxation in a fixed cell, 3 runs (70 atoms, 18 k-points, spin-polarised): from 12 min (5 steps) to 77 min (17 steps) on 16 vCPUs (AMD EPYC), summing to 1.9 h.", "r²SCAN single point, with its SCF unconverged, 2 runs (70 atoms, 18 k-points, spin-polarised): 13 to 19 min each on 16 vCPUs (AMD EPYC).", "r²SCAN single point, 3 runs (70 atoms, spin-polarised): from 13 min (18 k-points) to 45 min (150 k-points) on 32 vCPUs, summing to 88 min.", "r²SCAN single point, 8 runs (spin-polarised): from 9 s (14 atoms, 90 k-points) to 8.4 min (70 atoms, 18 k-points) on 16 vCPUs, summing to 31 min.", "Together these used 779 vCPU-hours.", "Its runs, timed or not, include those on the perfect crystal."]}}